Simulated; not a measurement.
{"formula": "Sc3Ni8Ag", "space_group": "R3m", "property": "plasma frequency and Fermi velocity", "method": {"name": "r²SCAN", "program": "The DFT code and BoltzTraP2 26.3.1", "known_error": "In our tests on 28 metals, its plasma frequencies missed the measured ones by 13% in the median and were mostly too high, most of all in the magnets Fe and FeSn, at 1.7 and 2.6 times the measured."}, "notes": ["BoltzTraP2 interpolated the bands from 144 irreducible k-points. The sums over the Fermi surface are at 300 K, without spin–orbit coupling. The plasma frequency is Drude's, unscreened. All electrons are taken to have one mean free path λ, which isn't calculated. Correlations that make electrons heavier are left out.", "These are the figures of the magnetic order that is given, and can change much with that order."], "caution": "The crystal's structure or ground state is in some doubt; see the notes after the results.", "values": {"plasma_frequency_eV": 3.25, "rms_fermi_velocity_1e5_m_per_s": 2.73, "resistivity_times_mean_free_path_1e-16_ohm_m2": 13.3, "lowest_plasma_frequency_eV": 3.22, "highest_plasma_frequency_eV": 3.26, "resistivity_times_mean_free_path_along_best_axis_1e-16_ohm_m2": 13.2, "resistivity_times_mean_free_path_along_worst_axis_1e-16_ohm_m2": 13.4, "spin_polarisation_of_current_percent": -5}, "structure": {"cell": {"a": 4.811, "c": 23.639}, "sites": [["Sc", "3a", 0, 0, 0], ["Sc", "3a", 0, 0, 0.1294], ["Sc", "3a", 0, 0, 0.5126], ["Ni", "3a", 0, 0, 0.3183], ["Ni", "3a", 0, 0, 0.818], ["Ni", "9b", 0.1665, 0.8335, 0.4024], ["Ni", "9b", 0.1683, 0.8317, 0.9006], ["Ag", "3a", 0, 0, 0.6329]], "relaxed_in": "r²SCAN", "starting_structure": "a calculated one from the Open Quantum Materials Database"}, "ground_state": {"method": "r²SCAN", "program": "dft", "energy_above_hull_meV_per_atom": 0, "magnetic_order": "ferromagnetic", "kind_of_order_is_decided_in_this_method": false}, "notes_on_the_results": {"notes": ["The plasma frequency is 3.26 eV in the ab plane and 3.22 along c, with a root mean square of 3.25.", "The resistivity times λ is 13.2 × 10⁻¹⁶ Ω m² in the ab plane and 13.4 along c, with a harmonic mean of 13.3.", "The mean plasma frequency is 2.24 eV for the majority spin and 2.35 eV for the minority spin, which add in squares. In these sums the two spins have 0.31 and 0.41 states per eV and atom, with root-mean-square velocities of 2.86 and 2.62 × 10⁵ m/s. With one relaxation time, the current's spin polarisation is 5%, in favour of the minority spin.", "The remaining notes are on the crystal's structure and ground state.", "DFT often gives a metal weak moments that the real one lacks, so this one's may not be real."]}, "run_times": {"this_property": ["r²SCAN single point with band energies, 3 runs (12 atoms, 500 k-points, spin-polarised): from 42 s (bands at 58 k-points) to 77 s (bands at 320 k-points) on 16 vCPUs (AMD EPYC), summing to 2.8 min.", "BoltzTraP2, band interpolation and Boltzmann transport, 2 runs (12 atoms, 19 bands): 5 s (58 irreducible k-points) and 5 s (144 irreducible k-points) on 4 vCPUs (Intel Xeon).", "Together these used 45 vCPU-minutes."]}}